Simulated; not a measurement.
{"formula": "Ba2TiO4", "space_group": "P2_1/c", "property": "surface energy and band edges", "of": {"face": "(0 0 1)", "termination": "Ba, with O at 0.12 Å beneath it as cut"}, "method": {"name": "r²SCAN on a slab, with HSE06 for the band edges that are marked so", "program": "dft", "known_error": "In our tests on ten faces, ionisation energies were on average 0.4 eV off in HSE06 and 0.8 in r²SCAN, and up to 1.1 and 1.7 too low (MgO), and seven faces' affinities 0.3 and 0.4 eV off on average, and up to 0.9 and 1.2; the surface energy is untested."}, "notes": ["The cut breaks 16.9 Ba–O (2.70 to 2.85 Å) bonds per nm², for the two new faces together.", "The slab is bare and stoichiometric. A learned potential (PET-OMat) chose its cut and starting positions, from which r²SCAN relaxed it, with its middle held. A reconstruction may have been missed.", "The remaining notes are on the crystal's structure and ground state.", "In a wide-gap oxide of Ti, V, Nb, Ta, Mo or W, the gap in r²SCAN is typically 0 to 15% below the measured edge of absorption, by our tests."], "caution": "Some of these results are doubtful; see the notes after them.", "values": {"surface_energy_J_per_m2": 0.65, "ionisation_energy_eV": 4.36, "electron_affinity_eV": -0.43, "ionisation_energy_hse06_eV": 5.05, "electron_affinity_hse06_eV": -0.69, "tensile_surface_stress_averaged_over_directions_N_per_m": 0.4, "outer_atoms_move_out_from_slab_middle_A": {"Ba": -0.17}}, "structure": {"cell": {"a": 6.147, "b": 7.682, "c": 11.873, "beta": 117.45}, "sites": [["Ba", "4e", 0.0252, -0.0011, 0.3007], ["Ba", "4e", 0.3069, 0.1595, 0.0744], ["Ti", "4e", 0.3434, 0.72, 0.0828], ["O", "4e", 0.1425, 0.6754, 0.6375], ["O", "4e", 0.2591, 0.6813, 0.428], ["O", "4e", 0.2791, 0.0091, 0.5656], ["O", "4e", 0.3336, 0.2397, 0.8116]], "relaxed_in": "r²SCAN", "starting_structure": "a measured one from the Crystallography Open Database", "slab": {"atoms": 56, "thickness_A": 21.1, "surface_cell": {"a": 6.15, "b": 7.68, "gamma": 90.0}}}, "ground_state": {"method": "r²SCAN", "program": "dft", "energy_above_hull_meV_per_atom": 0, "magnetic_order": "none"}, "notes_on_the_results": {"notes": ["The slab's lowest empty level lies 0.9 eV below the crystal's conduction band. It isn't counted as a state of the face, since it is bound by under 0.7 eV, if at all, and so probably spreads into the vacuum.", "The surface stress isn't converged with thickness: a thinner slab gives 0.1 N/m."]}, "run_times": {"this_property": ["The learned potential PET-OMat, first guess at the structure, which DFT may not use (28 atoms): 9 s on 4 vCPUs (Intel Xeon).", "The learned potential PET-OMat, screening and relaxations of candidate slabs, 4 runs (at most 128 atoms): from 62 s (1 face) to 13 min (14 faces) on 16 vCPUs (AMD EPYC), summing to 22 min.", "r²SCAN relaxation in a fixed cell, 6 runs (cell with vacuum): from 44 s (28 atoms, 9 k-points, 5 steps) to 10 min (84 atoms, 6 k-points, 8 steps) on 16 vCPUs, summing to 32 min.", "r²SCAN single point, 7 runs (cell with vacuum): from 21 s (56 atoms, 4 k-points) to 2.2 min (84 atoms, 8 k-points) on 16 vCPUs (AMD EPYC), summing to 8.2 min.", "r²SCAN single point, 5 runs (28 atoms): from 25 s (36 k-points) to 61 s (12 k-points, cell with vacuum) on 4 vCPUs, summing to 2.9 min.", "r²SCAN single point with band energies, 3 runs (cell with vacuum): from 2.5 min (56 atoms, 12 k-points, bands at 16 k-points) to 3.9 min (84 atoms, 8 k-points, bands at 17 k-points) on 16 vCPUs (AMD EPYC), summing to 9.6 min.", "r²SCAN single point with band energies, 2 runs (28 atoms, bands at 1 k-point): 11 s (12 k-points) and 14 s (18 k-points) on 4 vCPUs (AMD EPYC).", "HSE06 single point with band energies (28 atoms, 12 k-points, bands at 2 k-points): 3.5 min on 16 vCPUs (AMD EPYC).", "HSE06 single point, 3 runs (cell with vacuum): from 5.1 min (28 atoms, 4 k-points) to 25 min (56 atoms, 4 k-points) on 16 vCPUs (AMD EPYC), summing to 52 min.", "Together these used 34 vCPU-hours.", "These runs were for 3 cuts of its faces together."]}}